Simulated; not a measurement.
{"series": "The antiphase boundary on (1 1 0) in zinc-blende ZnTe, by biaxial strain", "what_changes": "the biaxial strain", "about": "These values are gathered from the members' own records, and the series may have further members that aren't given here. A pair of members is compared in the methods that have both. The methods disagree on it if two put it in opposite orders, each by more than any stated margin, and it's otherwise too close to tell if one is within that margin. Signs are counted likewise. A percentage is null where the mean size is within the margin. Agreement between methods doesn't show that they're right.", "quantities": [{"quantity": "the fault's energy, in mJ/m²", "methods_and_checks": [{"for": ["−2% of biaxial strain", "+2% of biaxial strain"], "about": "r²SCAN relaxed a member in the DFT code, with plane waves and PAW, and any other functional is a single point on that structure, scaled to its own volume but for HSE06 and TASK. The strain lies in the fault's plane, and the crystal is free along the normal. Boundaries of this sort haven't been checked against measurements. The effect of strain or of carriers hasn't been checked against measurements."}, {"for": ["none"], "about": "r²SCAN relaxed a member in the DFT code, with plane waves and PAW, and any other functional is a single point on that structure, scaled to its own volume but for HSE06 and TASK. Boundaries of this sort haven't been checked against measurements."}], "members": [{"member": "−2% of biaxial strain", "note": "This boundary is only metastable. In the neutral, unstrained crystal its r²SCAN energy exceeds that of two free faces on its plane.", "r2SCAN": 1247.0, "HSE06": 1303.0, "PBEsol": 1131.0, "LDA": 1167.0}, {"member": "none", "note": "This boundary is only metastable. In the neutral, unstrained crystal its r²SCAN energy exceeds that of two free faces on its plane.", "r2SCAN": 1190.0, "HSE06": 1243.0, "PBEsol": 1084.0, "LDA": 1121.0}, {"member": "+2% of biaxial strain", "note": "This boundary is only metastable. In the neutral, unstrained crystal its r²SCAN energy exceeds that of two free faces on its plane.", "r2SCAN": 1127.0, "HSE06": 1176.0, "PBEsol": 1029.0, "LDA": 1067.0}], "agreement": {"margin": 2.0, "all methods": {"on_each_member's_sign": {"agree": 3, "disagree": 0}, "on_each_pair's_order": {"agree": 3, "disagree": 0}}, "HSE06 against r2SCAN": {"on_each_member's_sign": {"agree": 3, "disagree": 0}, "on_each_pair's_order": {"agree": 3, "disagree": 0}, "mean_difference": 52.7, "mean_absolute_difference_as_percent_of_the_mean_size": 4.4, "mean_absolute_difference_in_changes_between_members_as_percent_of_their_mean_size": 5.8}, "PBEsol against r2SCAN": {"on_each_member's_sign": {"agree": 3, "disagree": 0}, "on_each_pair's_order": {"agree": 3, "disagree": 0}, "mean_difference": -107.0, "mean_absolute_difference_as_percent_of_the_mean_size": 9.0, "mean_absolute_difference_in_changes_between_members_as_percent_of_their_mean_size": 15.0}, "LDA against r2SCAN": {"on_each_member's_sign": {"agree": 3, "disagree": 0}, "on_each_pair's_order": {"agree": 3, "disagree": 0}, "mean_difference": -69.7, "mean_absolute_difference_as_percent_of_the_mean_size": 5.9, "mean_absolute_difference_in_changes_between_members_as_percent_of_their_mean_size": 16.7}}}, {"quantity": "the narrowing of the gap in the repeated cell, in eV", "methods_and_checks": [{"for": ["−2% of biaxial strain", "+2% of biaxial strain"], "about": "Repeating the fault confines an edge that it doesn't bind, which lessens a narrowing or makes it negative. A lone fault has no such part. r²SCAN relaxed a member in the DFT code, with plane waves and PAW, and any other functional is a single point on that structure, scaled to its own volume but for HSE06 and TASK. Against 12 measured falls of an exciton's energy at stacking faults, HSE06's narrowing had a median error of 23% (0.03 eV). It was within 15% for six of seven faults in 4H-SiC and 78% too large for the (4,1) fault, and 31 to 52% too small in GaN, ZnO and GaAs. Other boundaries' levels weren't checked. Cells half as long again moved five narrowings by 0.02 eV (14%) on average, and more than doubled 3C-SiC's, which is polar. The effect of strain or of carriers hasn't been checked against measurements."}, {"for": ["none"], "about": "Repeating the fault confines an edge that it doesn't bind, which lessens a narrowing or makes it negative. A lone fault has no such part. r²SCAN relaxed a member in the DFT code, with plane waves and PAW, and any other functional is a single point on that structure, scaled to its own volume but for HSE06 and TASK. Against 12 measured falls of an exciton's energy at stacking faults, HSE06's narrowing had a median error of 23% (0.03 eV). It was within 15% for six of seven faults in 4H-SiC and 78% too large for the (4,1) fault, and 31 to 52% too small in GaN, ZnO and GaAs. Other boundaries' levels weren't checked. Cells half as long again moved five narrowings by 0.02 eV (14%) on average, and more than doubled 3C-SiC's, which is polar."}], "members": [{"member": "−2% of biaxial strain", "note": "This boundary is only metastable. In the neutral, unstrained crystal its r²SCAN energy exceeds that of two free faces on its plane.", "HSE06": 1.128, "r2SCAN": 1.097, "TASK": 1.686}, {"member": "none", "note": "This boundary is only metastable. In the neutral, unstrained crystal its r²SCAN energy exceeds that of two free faces on its plane.", "HSE06": 1.087, "r2SCAN": 1.038, "TASK": 1.602}, {"member": "+2% of biaxial strain", "note": "This boundary is only metastable. In the neutral, unstrained crystal its r²SCAN energy exceeds that of two free faces on its plane.", "HSE06": 0.842, "r2SCAN": 0.784, "TASK": 1.275}], "agreement": {"margin": 0.01, "all methods": {"on_each_member's_sign": {"agree": 3, "disagree": 0}, "on_each_pair's_order": {"agree": 3, "disagree": 0}}, "r2SCAN against HSE06": {"on_each_member's_sign": {"agree": 3, "disagree": 0}, "on_each_pair's_order": {"agree": 3, "disagree": 0}, "mean_difference": -0.046, "mean_absolute_difference_as_percent_of_the_mean_size": 4.5, "mean_absolute_difference_in_changes_between_members_as_percent_of_their_mean_size": 9.4}, "TASK against HSE06": {"on_each_member's_sign": {"agree": 3, "disagree": 0}, "on_each_pair's_order": {"agree": 3, "disagree": 0}, "mean_difference": 0.502, "mean_absolute_difference_as_percent_of_the_mean_size": 49.3, "mean_absolute_difference_in_changes_between_members_as_percent_of_their_mean_size": 43.7}}}]}